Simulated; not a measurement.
{"formula": "Ca5ZnO6", "space_group": "C2/m", "property": "Seebeck coefficient against doping and temperature", "of": {"carriers": "holes"}, "method": {"name": "Boltzmann equation at a constant relaxation time, on HSE06's bands with spin–orbit coupling, as our own script fitted them to its levels and r²SCAN's", "program": "The DFT code and BoltzTraP2 26.3.1", "known_error": "In our only tests with gaps over 1 eV in r²SCAN, on three oxides and TiCoSb, whose gaps reach 2.2 eV, it fell short of all 14 measured coefficients, typically by a third."}, "notes": ["BoltzTraP2 interpolated the bands from 259 k-points that symmetry leaves distinct, and misses further points near the edges by about 1 meV.", "Each mass is that of one parabolic band with as many holes and the same conductivity or Seebeck coefficient.", "The values without an axis are for grains of all orientations side by side. In so low a symmetry the axes are the conductivity's principal ones, which are found anew at each doping and temperature.", "While one sign of carrier conducts, the coefficient depends on how the relaxation time changes with energy, and not on its length. The second set of values has scattering in proportion to the density of states, which in doped crystals missed measurements by more, nearly always falling short, and sometimes had the wrong sign.", "Doping only moves the Fermi level in the static crystal's bands, which is crude at 10²¹ per cm³. Phonon drag and polarons are left out, and whether the crystal can be so doped or so heated isn't calculated.", "The remaining notes are on the crystal's structure and ground state.", "The gap in r²SCAN is typically 20 to 30% too narrow, by our tests."], "caution": "Some of these results are doubtful; see the notes after them.", "structure": {"cell": {"a": 5.769, "b": 10.009, "c": 5.758, "beta": 109.37}, "sites": [["Ca", "2a", 0, 0, 0], ["Ca", "4g", 0, 0.3361, 0], ["Ca", "4h", 0, 0.1672, 0.5], ["Zn", "2d", 0, 0.5, 0.5], ["O", "4i", 0.2589, 0, 0.7417], ["O", "8j", 0.2444, 0.3381, 0.7465]], "relaxed_in": "r²SCAN", "starting_structure": "a calculated one from the Alexandria database"}, "values": {"net_doping_per_cm3": [1e+18, 1e+19, 1e+20, 1e+21], "seebeck_coefficient_microvolt_per_K": {"300 K": [776, 578, 383, 207], "600 K": [862, 663, 465, 269], "900 K": [898, 700, 502, 304]}, "seebeck_coefficient_with_scattering_by_density_of_states_microvolt_per_K": {"300 K": [648, 450, 258, 106], "600 K": [793, 595, 398, 214], "900 K": [866, 668, 470, 278]}, "seebeck_coefficient_by_axis_microvolt_per_K": {"best conducting": {"300 K": [784, 586, 392, 220], "600 K": [868, 670, 471, 274], "900 K": [896, 698, 500, 301]}, "second": {"300 K": [774, 576, 381, 198], "600 K": [855, 657, 459, 263], "900 K": [897, 698, 500, 303]}, "third": {"300 K": [766, 568, 373, 195], "600 K": [859, 661, 463, 268], "900 K": [904, 706, 508, 311]}}, "conductivity_over_relaxation_time_1e18_per_ohm_m_s": {"300 K": [0.007, 0.07, 0.7, 6.5], "600 K": [0.0053, 0.053, 0.53, 5.1], "900 K": [0.0043, 0.043, 0.43, 4.2]}, "conductivity_over_relaxation_time_by_axis_1e18_per_ohm_m_s": {"best conducting": {"300 K": [0.0086, 0.086, 0.85, 8.3], "600 K": [0.007, 0.07, 0.7, 6.8], "900 K": [0.0058, 0.058, 0.58, 5.7]}, "second": {"300 K": [0.0071, 0.071, 0.7, 6.4], "600 K": [0.005, 0.05, 0.5, 4.7], "900 K": [0.004, 0.04, 0.4, 3.9]}, "third": {"300 K": [0.0055, 0.055, 0.54, 4.9], "600 K": [0.0038, 0.038, 0.38, 3.7], "900 K": [0.0032, 0.032, 0.32, 3.1]}}, "fermi_level_below_the_valence_band_top_eV": {"300 K": [-0.15, -0.09, -0.03, 0.04], "600 K": [-0.39, -0.27, -0.15, -0.02], "900 K": [-0.64, -0.46, -0.28, -0.1]}, "conductivity_mass_in_electron_masses": {"300 K": [4.0, 4.0, 4.0, 4.3], "600 K": [5.3, 5.3, 5.4, 5.5], "900 K": [6.5, 6.5, 6.5, 6.7]}, "seebeck_mass_in_electron_masses": {"300 K": [8.9, 8.9, 9.1, 10], "600 K": [8.6, 8.7, 8.7, 8.5], "900 K": [7.7, 7.7, 7.7, 7.5]}, "highest_power_factor_over_relaxation_time_1e10_W_per_m_K2_s": {"300 K": 28, "600 K": 37, "900 K": 39}, "doping_at_that_power_factor_per_cm3": {"300 K": 1e+21, "600 K": 1e+21, "900 K": 1e+21}, "seebeck_coefficient_at_that_power_factor_microvolt_per_K": {"300 K": 207, "600 K": 269, "900 K": 304}, "gap_of_these_bands_eV": 5.13}, "ground_state": {"method": "r²SCAN", "program": "dft", "energy_above_hull_meV_per_atom": 58, "magnetic_order": "none"}, "notes_on_the_results": {"notes": ["The bands are r²SCAN's, corrected by a fit to HSE06's own levels at 46 k-points. Near the edges the fit misses a point that is left out of it by about 3 meV, on average.", "The bands have a gap of 5.13 eV, against a gap of 4.17 eV in r²SCAN with spin–orbit coupling.", "Within 0.3 eV of their top, the valence bands have maxima at Γ (one valley, shared by 2 bands) and at Γ (one valley, 0.05 eV lower).", "The highest power factor is sought among the dopings of 10¹⁷ to 10²¹ per cm³ that give the coefficient the carriers' own sign, and leave the Fermi level within 0.5 eV of the gap. At 300, 600 and 900 K it is still rising at one of those limits."]}, "run_times": {"this_property": ["r²SCAN+SOC single point with band energies, 6 runs (12 atoms, 4×4×4 k-mesh): from 9 s (bands at 10 k-points) to 24 s (bands at 90 k-points) on 16 vCPUs (AMD EPYC), summing to 1.7 min.", "Gaussian-process model of a hybrid's correction to the bands, 3 runs: 1 to 3 s each on 4 vCPUs (AMD EPYC), summing to 6 s.", "HSE06+SOC single point with band energies, 2 runs (12 atoms, 3×3×3 k-mesh, light settings): 59 s (bands at 20 k-points) and 62 s (bands at 16 k-points) on 16 vCPUs (AMD EPYC).", "BoltzTraP2, band interpolation and Boltzmann transport (12 atoms, 14 bands, 259 irreducible k-points): 10 s on 4 vCPUs (AMD EPYC).", "BoltzTraP2, band interpolation and search for valleys (12 atoms, 14 bands, 259 irreducible k-points): 5 s on 4 vCPUs (AMD EPYC).", "Together these used 61 vCPU-minutes."]}}